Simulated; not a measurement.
{"formula": "Sr3Mn2FeO9", "space_group": "P-3m1", "property": "shifts of the vibrations at Γ with pressure", "method": {"name": "harmonic modes at Γ, from force constants by displacements in r²SCAN+U, in cells with 2% less and more volume, with the shape and atoms relaxed, in the same magnetic order", "program": "The DFT code, with our own scripts for the modes and their slopes", "known_error": "In our only test on a metal, Sb, the slope was nearly twice the measured one, while in 14 insulators without moments, half of 62 measured slopes, all under 10 cm⁻¹ per GPa, were met within 0.4."}, "notes": ["A Grüneisen parameter is −d ln ν/d ln V, and a slope is that times the frequency over the bulk modulus, both at zero pressure and 0 K.", "In our tests, two codes' Grüneisen parameters differed by up to 0.15 for lines above 170 cm⁻¹, and mostly by up to 0.4 for those from 90 to 150, and none under 90 was compared. For a line near 90 cm⁻¹ that pressure softens fast, they were −5.9 and −4.4.", "In our tests on 20 non-magnetic metals in r²SCAN, 1.5 times the k-points along each axis changed the highest line's Grüneisen parameter by 3% or less in 18, and by 10 and 14% in the other two.", "The k-points can move a metal's low modes far: in our tests a denser mesh raised one by half in one metal, and made a large imaginary one real in another.", "The remaining notes are on the crystal's structure and ground state.", "r²SCAN+U can choose the wrong magnetic order, or give one to a crystal that really has none."], "caution": "Some of these results are doubtful; see the notes after them.", "values": {"highest_mode_slope_cm-1_per_GPa": 7.8, "highest_mode_gruneisen_parameter": 1.97, "least_gruneisen_parameter_of_modes_from_50_cm-1": null, "modes": [{"frequency_cm-1": 131, "symmetry": "A2u", "allowed_in": "infrared", "gruneisen_parameter": 2.4, "slope_cm-1_per_GPa": 1.8, "kinetic_energy_and_motion": "Sr 96%"}, {"frequency_cm-1": 132, "symmetry": "A1g", "allowed_in": "Raman", "gruneisen_parameter": 2.4, "slope_cm-1_per_GPa": 1.8, "kinetic_energy_and_motion": "Sr 99%"}, {"frequency_cm-1": 136, "symmetry": "Eu", "allowed_in": "infrared", "gruneisen_parameter": 2.0, "slope_cm-1_per_GPa": 1.6, "kinetic_energy_and_motion": "Sr 88%"}, {"frequency_cm-1": 137, "symmetry": "Eg", "allowed_in": "Raman", "gruneisen_parameter": 2.0, "slope_cm-1_per_GPa": 1.6, "kinetic_energy_and_motion": "Sr 90%"}, {"frequency_cm-1": 155, "symmetry": "A1u", "allowed_in": "neither Raman nor infrared", "gruneisen_parameter": 1.0, "slope_cm-1_per_GPa": 0.9, "kinetic_energy_and_motion": "O 100%"}, {"frequency_cm-1": 166, "symmetry": "Eu", "allowed_in": "infrared", "gruneisen_parameter": 2.1, "slope_cm-1_per_GPa": 2.0, "kinetic_energy_and_motion": "O 52%, Sr 34%"}, {"frequency_cm-1": 166, "symmetry": "A2u", "allowed_in": "infrared", "gruneisen_parameter": 2.6, "slope_cm-1_per_GPa": 2.5, "kinetic_energy_and_motion": "Sr 54%, O 24%, Mn 16%"}, {"frequency_cm-1": 168, "symmetry": "Eu", "allowed_in": "infrared", "gruneisen_parameter": 2.0, "slope_cm-1_per_GPa": 1.9, "kinetic_energy_and_motion": "O 60%, Sr 30%"}, {"frequency_cm-1": 184, "symmetry": "Eg", "allowed_in": "Raman", "gruneisen_parameter": 1.7, "slope_cm-1_per_GPa": 1.8, "kinetic_energy_and_motion": "O 82%"}, {"frequency_cm-1": 191, "symmetry": "A2g", "allowed_in": "neither Raman nor infrared", "gruneisen_parameter": 0.83, "slope_cm-1_per_GPa": 0.9, "kinetic_energy_and_motion": "O 100%"}, {"frequency_cm-1": 261, "symmetry": "A2u", "allowed_in": "infrared", "gruneisen_parameter": 2.48, "slope_cm-1_per_GPa": 3.8, "kinetic_energy_and_motion": "Fe 69%, O 28%"}, {"frequency_cm-1": 266, "symmetry": "Eu", "allowed_in": "infrared", "gruneisen_parameter": 2.31, "slope_cm-1_per_GPa": 3.6, "kinetic_energy_and_motion": "Fe 64%, O 35%"}, {"frequency_cm-1": 278, "symmetry": "Eu", "allowed_in": "infrared", "gruneisen_parameter": 0.92, "slope_cm-1_per_GPa": 1.5, "kinetic_energy_and_motion": "O 100%"}, {"frequency_cm-1": 278, "symmetry": "A1u", "allowed_in": "neither Raman nor infrared", "gruneisen_parameter": 0.94, "slope_cm-1_per_GPa": 1.5, "kinetic_energy_and_motion": "O 100%"}, {"frequency_cm-1": 315, "symmetry": "A1g", "allowed_in": "Raman", "gruneisen_parameter": 1.59, "slope_cm-1_per_GPa": 2.9, "kinetic_energy_and_motion": "Mn 78%, O 21%"}, {"frequency_cm-1": 332, "symmetry": "A2u", "allowed_in": "infrared", "gruneisen_parameter": 1.33, "slope_cm-1_per_GPa": 2.6, "kinetic_energy_and_motion": "Mn 61%, O 29%"}, {"frequency_cm-1": 337, "symmetry": "Eu", "allowed_in": "infrared", "gruneisen_parameter": 1.29, "slope_cm-1_per_GPa": 2.5, "kinetic_energy_and_motion": "Mn 61%, O 25%"}, {"frequency_cm-1": 338, "symmetry": "Eg", "allowed_in": "Raman", "gruneisen_parameter": 1.19, "slope_cm-1_per_GPa": 2.3, "kinetic_energy_and_motion": "Mn 63%, O 37%"}, {"frequency_cm-1": 389, "symmetry": "Eu", "allowed_in": "infrared", "gruneisen_parameter": 0.92, "slope_cm-1_per_GPa": 2.1, "kinetic_energy_and_motion": "O 99%"}, {"frequency_cm-1": 398, "symmetry": "Eg", "allowed_in": "Raman", "gruneisen_parameter": 0.8, "slope_cm-1_per_GPa": 1.9, "kinetic_energy_and_motion": "O 86%"}, {"frequency_cm-1": 411, "symmetry": "A2u", "allowed_in": "infrared", "gruneisen_parameter": 0.95, "slope_cm-1_per_GPa": 2.3, "kinetic_energy_and_motion": "O 98%"}, {"frequency_cm-1": 430, "symmetry": "A1g", "allowed_in": "Raman", "gruneisen_parameter": 0.75, "slope_cm-1_per_GPa": 1.9, "kinetic_energy_and_motion": "O 82%, Mn 17%"}, {"frequency_cm-1": 524, "symmetry": "Eu", "allowed_in": "infrared", "gruneisen_parameter": 2.65, "slope_cm-1_per_GPa": 8.0, "kinetic_energy_and_motion": "O 98%; stretches Mn–O"}, {"frequency_cm-1": 529, "symmetry": "Eg", "allowed_in": "Raman", "gruneisen_parameter": null, "slope_cm-1_per_GPa": null, "kinetic_energy_and_motion": "O 88%; stretches Mn–O and Fe–O"}, {"frequency_cm-1": 537, "symmetry": "A2u", "allowed_in": "infrared", "gruneisen_parameter": 2.45, "slope_cm-1_per_GPa": 7.6, "kinetic_energy_and_motion": "O 97%; stretches Mn–O"}, {"frequency_cm-1": 573, "symmetry": "Eu", "allowed_in": "infrared", "gruneisen_parameter": 2.17, "slope_cm-1_per_GPa": 7.2, "kinetic_energy_and_motion": "O 98%; stretches Mn–O and Fe–O"}, {"frequency_cm-1": 668, "symmetry": "A1g", "allowed_in": "Raman", "gruneisen_parameter": null, "slope_cm-1_per_GPa": null, "kinetic_energy_and_motion": "O 97%; stretches Mn–O and Fe–O"}, {"frequency_cm-1": 687, "symmetry": "A2u", "allowed_in": "infrared", "gruneisen_parameter": 1.97, "slope_cm-1_per_GPa": 7.8, "kinetic_energy_and_motion": "O 99%; stretches Mn–O"}], "bulk_modulus_GPa": 173, "percent_change_of_axes_for_1_percent_of_volume": {"a": 0.33, "c": 0.34}}, "structure": {"cell": {"a": 5.448, "c": 6.678}, "sites": [["Sr", "1a", 0, 0, 0], ["Sr", "2d", "1/3", "2/3", 0.332], ["Mn", "2d", "1/3", "2/3", 0.8326], ["Fe", "1b", 0, 0, 0.5], ["O", "3e", 0.5, 0, 0], ["O", "6i", 0.1706, 0.8294, 0.6716]], "relaxed_in": "r²SCAN+U (U = 1.7 eV on Mn and 2.5 eV on Fe)", "starting_structure": "a calculated one from the Alexandria database"}, "ground_state": {"method": "r²SCAN+U", "program": "dft", "energy_above_hull_meV_per_atom": 29, "magnetic_order": "ferromagnetic"}, "notes_on_the_results": {"notes": ["The lines at 529 and 668 cm⁻¹ move too unevenly on the two sides to have a single slope. Squeezing and stretching give Grüneisen parameters of 1.12 and 2.15 at 529 cm⁻¹; −1.67 and 0.76 at 668 cm⁻¹. Any other figure for such a line is the mean of the two sides', and counts as no value.", "If it's really a metal, free electrons largely hide the infrared lines.", "A separate calculation of its harmonic spectrum, by frozen waves, found no imaginary mode at its own wavevectors.", "The remaining notes are on the crystal's structure and ground state.", "The ground state's Fermi level lies about 0.4 eV below a gap of about 0.7 eV, with 1 hole between them for every 15 atoms.", "The crystal comes out as a metal with its U, which suits insulators: a U favours moments, and an order of charges or orbitals that would open a gap can be missed."]}, "run_times": {"this_property": ["r²SCAN+U relaxation in a fixed cell, 5 runs (15 atoms, 486 k-points, spin-polarised): from 18 s (1 step) to 31 s (4 steps) on 16 vCPUs (AMD EPYC), summing to 2.1 min.", "r²SCAN+U finite-difference Γ-point phonons with their ground state, 3 runs (15 atoms, 486 k-points, spin-polarised): 14 to 15 min each on 16 vCPUs (Intel Xeon), summing to 44 min.", "Together these used 12 vCPU-hours."]}}